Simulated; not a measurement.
{"formula": "Mn2Al3Si3O11(OH)3", "space_group": "P2_1/m", "property": "formation and cohesive energy", "units": {"formation energy": "eV per atom", "cohesive energy": "eV per atom"}, "notes": ["These energies are for 0 K, without zero-point motion, and without spin–orbit coupling unless their method names it.", "The starting structure is a measured one from the Crystallography Open Database, with 50 atoms in the primitive cell.", "This is ideal sursassite. The mineral also holds some Ca, Mg and Fe.", "The ground states with a U are in r²SCAN+U (U = 1.7 eV on Mn) and PBE+U (U = 3.9 eV on Mn).", "Each ground state has the lowest of a few collinear magnetic orders, which needn't be the real crystal's.", "A method without structure_from relaxed the crystal itself. Its time sums all of its runs on this crystal, with any search of magnetic orders. A method with structure_from starts from that ground state, whose runs its time leaves out, and so does one with relaxed_again_from, which then relaxes the crystal by its own method. Runs on elements and free atoms, which many crystals share, are mostly left out too. Machines differ, so like runs' times can differ severalfold. K-points are counted before symmetry."], "caution": "Some of these results are doubtful; see the notes after them.", "calculated": {"the local density approximation": [{"method": "LDA", "program": "our DFT code", "notes": ["Its PAW files were made for PBE, and in tests two programs' LDA formation energies typically differed by 0.01 eV per atom, and by 0.02 in oxides."], "values": {"formation energy": -2.608}, "magnetic_order": "antiferromagnetic", "vCPU_hours": 3.9, "longest_run": "Our DFT code, LDA single point with band energies (100 atoms, 48 k-points, bands at 28 k-points, spin-polarised): 3.4 min on 16 vCPUs (Intel Xeon)"}], "GGAs": [{"method": "BLYP", "program": "our DFT code", "values": {"formation energy": -2.384}, "magnetic_order": "antiferromagnetic", "vCPU_hours": 3.7, "longest_run": "Our DFT code, BLYP single point with band energies (100 atoms, 48 k-points, bands at 80 k-points, spin-polarised): 2.8 min on 16 vCPUs (Intel Xeon)"}, {"method": "PBE", "program": "our DFT code", "values": {"formation energy": -2.291}, "magnetic_order": "antiferromagnetic", "vCPU_hours": 4.6, "longest_run": "Our DFT code, PBE single point with band energies (100 atoms, 48 k-points, bands at 80 k-points, spin-polarised): 3.3 min on 16 vCPUs (Intel Xeon)"}, {"method": "PBEsol", "program": "our DFT code", "values": {"formation energy": -2.37}, "magnetic_order": "antiferromagnetic", "vCPU_hours": 5.0, "longest_run": "Our DFT code, PBEsol single point with band energies (100 atoms, 48 k-points, bands at 80 k-points, spin-polarised): 7.2 min on 16 vCPUs (Intel Xeon)"}, {"method": "revPBE", "program": "our DFT code", "values": {"formation energy": -2.152}, "magnetic_order": "antiferromagnetic", "vCPU_hours": 4.9, "longest_run": "Our DFT code, revPBE single point with band energies (100 atoms, 48 k-points, bands at 53 k-points, spin-polarised): 3.4 min on 16 vCPUs (Intel Xeon)"}, {"method": "RPBE", "program": "our DFT code", "values": {"formation energy": -2.143}, "magnetic_order": "antiferromagnetic", "vCPU_hours": 4.4, "longest_run": "Our DFT code, RPBE single point with band energies (100 atoms, 48 k-points, bands at 80 k-points, spin-polarised): 3.2 min on 16 vCPUs (AMD EPYC)"}], "GGAs with dispersion forces": [{"method": "BEEF-vdW", "program": "VASP 6.6.1", "values": {"formation energy": -2.337}, "magnetic_order": "antiferromagnetic"}, {"method": "optB86b-vdW", "program": "VASP 6.6.1", "values": {"formation energy": -2.456}, "magnetic_order": "antiferromagnetic"}, {"method": "optB88-vdW", "program": "VASP 6.6.1", "values": {"formation energy": -2.524}, "magnetic_order": "antiferromagnetic"}, {"method": "PBE+D3", "program": "our DFT code", "caution": "Some of these results are doubtful; see the notes after them.", "values": {"formation energy": -2.374}, "magnetic_order": "antiferromagnetic", "vCPU_hours": 4.3, "longest_run": "Our DFT code, PBE+D3 single point with band energies (100 atoms, 48 k-points, bands at 80 k-points, spin-polarised): 3.6 min on 16 vCPUs (Intel Xeon)"}, {"method": "rev-vdW-DF2", "program": "VASP 6.6.1", "values": {"formation energy": -2.445}, "magnetic_order": "antiferromagnetic"}, {"method": "revPBE+D3", "program": "our DFT code", "caution": "Some of these results are doubtful; see the notes after them.", "values": {"formation energy": -2.311}, "magnetic_order": "antiferromagnetic", "vCPU_hours": 5.0, "longest_run": "Our DFT code, revPBE+D3 single point with band energies (100 atoms, 48 k-points, bands at 79 k-points, spin-polarised): 3.7 min on 16 vCPUs (Intel Xeon)"}, {"method": "rVV10", "program": "VASP 6.6.1", "values": {"formation energy": -2.442}, "magnetic_order": "antiferromagnetic"}, {"method": "vdW-DF-cx", "program": "VASP 6.6.1", "values": {"formation energy": -2.41}, "magnetic_order": "antiferromagnetic", "notes_on_the_results": {"notes": ["Its formation energy is from antiferromagnetic fcc Mn (space group Fm-3m, not its usual form), fcc Al (space group Fm-3m), H₂ molecules, Si (space group Fd-3m) and O₂ molecules."]}}, {"method": "vdW-DF2", "program": "VASP 6.6.1", "values": {"formation energy": -2.52}, "magnetic_order": "antiferromagnetic"}, {"method": "vdW-DF3-opt2", "program": "VASP 6.6.1", "values": {"formation energy": -2.477}, "magnetic_order": "antiferromagnetic", "notes_on_the_results": {"notes": ["Its formation energy is from antiferromagnetic fcc Mn (space group Fm-3m, not its usual form), fcc Al (space group Fm-3m), H₂ molecules, Si (space group Fd-3m) and O₂ molecules."]}}], "meta-GGAs": [{"method": "LAK", "program": "VASP 6.6.1", "values": {"formation energy": -2.624}, "magnetic_order": "antiferromagnetic"}, {"method": "MS2", "program": "VASP 6.6.1", "values": {"formation energy": -2.41}, "magnetic_order": "antiferromagnetic", "notes_on_the_results": {"notes": ["Its formation energy is from antiferromagnetic distorted δ-Mn (space group I4/mmm, not its usual form), fcc Al (space group Fm-3m), H₂ molecules, Si (space group Fd-3m) and O₂ molecules."]}}, {"method": "revTPSS", "program": "VASP 6.6.1", "notes": ["In our tests this functional took one or more elements, which it isn't run on, to energies that seem too low by over 0.1 eV per atom. A compound could do the same."], "values": {"formation energy": -2.336}, "magnetic_order": "antiferromagnetic"}, {"method": "r²SCAN", "program": "our DFT code", "values": {"formation energy": -2.605, "cohesive energy": 5.73}, "magnetic_order": "antiferromagnetic", "vCPU_hours": 4.1, "longest_run": "Our DFT code, r²SCAN single point with band energies (100 atoms, 48 k-points, bands at 80 k-points, spin-polarised): 3.0 min on 16 vCPUs (AMD EPYC)", "notes_on_the_results": {"notes": ["Its formation energy is from antiferromagnetic δ-Mn (space group Im-3m, lower in r²SCAN than its usual form), fcc Al (space group Fm-3m), H₂ molecules, Si (space group Fd-3m) and O₂ molecules."]}}, {"method": "r²SCAN", "program": "VASP 6.6.1", "values": {"formation energy": -2.611, "cohesive energy": 5.71}, "magnetic_order": "antiferromagnetic", "notes_on_the_results": {"notes": ["Its formation energy is from antiferromagnetic δ-Mn (space group Im-3m, lower in r²SCAN than its usual form), fcc Al (space group Fm-3m), H₂ molecules, Si (space group Fd-3m) and O₂ molecules."]}}, {"method": "r²SCAN+D3", "program": "our DFT code", "caution": "Some of these results are doubtful; see the notes after them.", "values": {"formation energy": -2.647}, "magnetic_order": "antiferromagnetic", "vCPU_hours": 4.2, "longest_run": "Our DFT code, r²SCAN+D3 single point with band energies (100 atoms, 48 k-points, bands at 80 k-points, spin-polarised): 2.5 min on 16 vCPUs (AMD EPYC)"}, {"method": "r²SCAN+D4", "program": "our DFT code", "values": {"formation energy": -2.652}, "magnetic_order": "antiferromagnetic", "vCPU_hours": 4.7, "longest_run": "Our DFT code, r²SCAN+D4 single point with band energies (100 atoms, 48 k-points, bands at 25 k-points, spin-polarised): 3.8 min on 16 vCPUs (Intel Xeon)"}, {"method": "r²SCAN+rVV10", "program": "our DFT code", "values": {"formation energy": -2.655, "cohesive energy": 5.84}, "magnetic_order": "antiferromagnetic", "vCPU_hours": 7.7, "longest_run": "Our DFT code, r²SCAN+rVV10 single point with band energies (100 atoms, 48 k-points, bands at 80 k-points, spin-polarised): 14 min on 16 vCPUs (Intel Xeon)", "notes_on_the_results": {"notes": ["Its formation energy is from antiferromagnetic δ-Mn (space group Im-3m, lower in r²SCAN+rVV10 than its usual form), fcc Al (space group Fm-3m), H₂ molecules, Si (space group Fd-3m) and O₂ molecules."]}}, {"method": "SCAN", "program": "VASP 6.6.1", "values": {"formation energy": -2.624}, "magnetic_order": "antiferromagnetic"}], "functionals with a Hubbard U": [{"method": "PBE+U", "program": "our DFT code", "is_fitted_to_such_measurements": true, "notes": ["The reference energies of O₂, F₂, Cl₂ and each metal with a U, and most values of U, were fitted to measured formation enthalpies, which may have included this crystal's."], "values": {"formation energy": -2.674}, "magnetic_order": "antiferromagnetic", "vCPU_hours": 4.3, "longest_run": "Our DFT code, PBE+U single point with band energies (50 atoms, 96 k-points, bands at 20 k-points, spin-polarised): 2.2 min on 16 vCPUs (Intel Xeon)"}, {"method": "r²SCAN+U", "program": "our DFT code", "is_fitted_to_such_measurements": true, "notes": ["The reference energies of O₂, F₂, Cl₂ and each metal with a U, and most values of U, were fitted to measured formation enthalpies, which may have included this crystal's."], "values": {"formation energy": -2.698}, "magnetic_order": "antiferromagnetic", "vCPU_hours": 4.0, "longest_run": "Our DFT code, r²SCAN+U single point (50 atoms, 96 k-points, spin-polarised): 2.0 min on 16 vCPUs (Intel Xeon)"}], "hybrid functionals": [{"method": "B3LYP", "program": "our DFT code", "values": {"formation energy": -2.624}, "magnetic_order": "antiferromagnetic", "vCPU_hours": 11, "longest_run": "Our DFT code, B3LYP relaxation (50 atoms, 8 k-points, spin-polarised, 6 steps): 8.0 min on 16 vCPUs (Intel Xeon)"}, {"method": "HSE06", "program": "our DFT code", "values": {"formation energy": -2.52}, "magnetic_order": "antiferromagnetic", "vCPU_hours": 9.2, "longest_run": "Our DFT code, HSE06 single point (50 atoms, 8 k-points, spin-polarised): 5.6 min on 16 vCPUs (Intel Xeon)"}, {"method": "HSEsol", "program": "our DFT code", "values": {"formation energy": -2.612}, "magnetic_order": "antiferromagnetic", "vCPU_hours": 23, "longest_run": "Our DFT code, HSEsol relaxation (50 atoms, 8 k-points, spin-polarised, 6 steps): 19 min on 16 vCPUs (Intel Xeon)"}, {"method": "PBE0", "program": "our DFT code", "values": {"formation energy": -2.531}, "magnetic_order": "antiferromagnetic", "vCPU_hours": 7.4, "longest_run": "Our DFT code, PBE0 single point (50 atoms, 8 k-points, spin-polarised): 4.3 min on 16 vCPUs (Intel Xeon)"}, {"method": "r²SCAN0", "program": "our DFT code", "values": {"formation energy": -2.712}, "magnetic_order": "antiferromagnetic", "vCPU_hours": 18, "longest_run": "Our DFT code, r²SCAN0 relaxation (50 atoms, 8 k-points, spin-polarised, 6 steps): 18 min on 16 vCPUs (Intel Xeon)"}, {"method": "r²SCANh", "program": "our DFT code", "values": {"formation energy": -2.654}, "magnetic_order": "antiferromagnetic", "vCPU_hours": 13, "longest_run": "Our DFT code, r²SCANh relaxation (50 atoms, 8 k-points, spin-polarised, 5 steps): 12 min on 16 vCPUs (Intel Xeon)"}]}, "without_a_value": [{"methods": ["OFR2 in VASP"], "why": "Our set-up doesn't run it."}, {"methods": ["AM05 in VASP"], "why": "It ran, and gave no value of this that we count. Its report says: Elemental O couldn't be calculated in AM05, so there is no formation energy."}], "notes_on_the_results": {"notes_on_several_methods": [{"methods": ["BLYP", "PBE", "PBEsol", "revPBE", "RPBE", "BEEF-vdW"], "note": "Its formation energy is from α-Mn (space group I-43m, taken as ferrimagnetic, unlike the real metal), fcc Al (space group Fm-3m), H₂ molecules, Si (space group Fd-3m) and O₂ molecules."}, {"methods": ["optB86b-vdW", "optB88-vdW", "PBE+D3", "rev-vdW-DF2", "revPBE+D3", "rVV10", "vdW-DF2", "revTPSS"], "note": "Its formation energy is from antiferromagnetic γ-Mn (space group I4/mmm, not its usual form), fcc Al (space group Fm-3m), H₂ molecules, Si (space group Fd-3m) and O₂ molecules."}, {"methods": ["PBE+D3", "revPBE+D3", "r²SCAN+D3", "HSE06+D3"], "note": "D3's coefficients change steeply with this crystal's size, which may have given it a false cell, energy, modulus or magnetic order."}, {"methods": ["LAK", "r²SCAN+D3", "r²SCAN+D4", "SCAN", "B3LYP", "HSE06", "HSEsol", "PBE0", "r²SCAN0", "r²SCANh"], "note": "Its formation energy is from antiferromagnetic δ-Mn (space group Im-3m, not its usual form), fcc Al (space group Fm-3m), H₂ molecules, Si (space group Fd-3m) and O₂ molecules."}]}}